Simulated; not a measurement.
{"formula": "CdCrO4", "space_group": "C2/m", "property": "Bader charges", "method": {"name": "r²SCAN, with Bader's analysis of the density", "program": "our DFT code", "known_error": "In our tests on over 100 crystals, our DFT code's and VASP's mean charges of an element differed by 0.01 e in the median, and by about 0.3 e at most, in perchlorates, where our DFT code's match a calculation with all the electrons."}, "notes": ["Sites are numbered by element in the order of the structure's list, and are given only where an element's atoms differ by 0.05 e or more.", "A Bader charge is not an oxidation state: in a salt it's usually smaller, and in an alloy it also counts how the atoms share the space.", "Our own script averages the atoms' charges, and gives any maximum of the density on a bond between two like atoms of a non-metal or metalloid to those atoms.", "The remaining notes are on the crystal's structure and ground state.", "A real form can lie above another if it is made at high pressure or temperature. DFT can also misrank two forms, as r²SCAN puts rutile above anatase, and hcp Co above bcc.", "In a chromate or an alkali metal's vanadate, the gap in r²SCAN can be too wide, as four were by 15 to 23% in our tests."], "values": {"mean_charges_e": {"Cd": 1.46, "Cr": 2.21, "O": -0.92}, "charges_of_unlike_sites_e": {"O1": -1.07, "O2": -0.87, "O3": -0.98, "O4": -0.86, "O5": -0.86}, "mean_basin_volumes_Å3": {"Cd": 14.5, "Cr": 7.3, "O": 16.2}}, "structure": {"cell": {"a": 10.423, "b": 9.696, "c": 7.078, "beta": 101.68}, "sites": [["Cd", "4g", 0, 0.1871, 0], ["Cd", "4i", 0.2115, 0, 0.3721], ["Cr", "4h", 0, 0.2547, 0.5], ["Cr", "4i", 0.2731, 0, 0.915], ["O", "4i", 0.1455, 0, 0.0373], ["O", "4i", 0.214, 0, 0.6859], ["O", "8j", 0.0448, 0.1583, 0.328], ["O", "8j", 0.1231, 0.3483, 0.5997], ["O", "8j", 0.1421, 0.3619, 0.0243]], "relaxed_in": "r²SCAN", "starting_structure": "a calculated one from the Materials Project"}, "ground_state": {"method": "r²SCAN", "program": "our DFT code", "energy_above_hull_meV_per_atom": 15, "magnetic_order": "none"}, "notes_on_the_results": {"notes": ["The remaining notes are on the crystal's structure and ground state.", "The crystal lies 15 meV per atom above another structure of this formula, one from the Materials Project in space group Cmcm."]}, "run_times": {"this_property": ["Our DFT code, r²SCAN single point with Bader charges (24 atoms, 120 k-points): 18 s on 16 vCPUs (AMD EPYC)."]}}